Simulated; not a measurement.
{"material": "amorphous Zr₅₇Mg₂₉La₁₄ oxynitride with 50% N", "nominal_atomic_percent": {"La": 6.06, "Mg": 12.54, "N": 28.37, "O": 28.37, "Zr": 24.65}, "how_its_cells_were_made": "The learned potential PET-MAD-S 1.6 cooled 6 melts of about 99 atoms (starting temperature 3700 to 4100 K) at 82 to 260 K/ps, with its pressure corrected to DFT's, to 45% of their starting temperature, and then to 300 K in a few ps. VASP, in r²SCAN+rVV10 without spin, then relaxed each glass's atoms and volume at 0 K. Springs kept the hot anions from pairing. So fast a quench leaves more disorder than a real glass has, and the composition may really crystallise or unmix.", "cell": "Number 4 of 6. One cell's values scatter about the glass's.", "atoms_in_the_cell": {"La": 6, "Mg": 13, "N": 28, "O": 28, "Zr": 24}, "structure": {"method": "A learned potential's quench, last relaxed in r²SCAN+rVV10 by our DFT code.", "cubic_cell_side_angstrom": 11.091, "positions_angstrom": {"La": [[9.85, 8.61, 0.24], [1.34, 1.1, 1.12], [3.44, 1.0, 6.08], [5.33, 8.73, 5.02], [10.67, 0.35, 5.67], [9.09, 5.71, 8.88]], "Mg": [[0.02, 8.38, 8.65], [1.67, 10.99, 8.86], [2.59, 7.07, 3.37], [5.96, 2.37, 1.75], [4.24, 3.07, 3.68], [2.04, 9.32, 5.57], [5.76, 5.45, 3.52], [5.66, 2.87, 7.33], [6.89, 8.3, 9.75], [3.27, 2.66, 9.09], [10.72, 9.79, 2.93], [6.43, 1.24, 4.4], [8.68, 2.62, 6.92]], "N": [[8.62, 10.62, 7.4], [6.63, 6.82, 2.32], [1.62, 1.69, 9.86], [5.86, 9.54, 0.25], [0.29, 4.81, 5.49], [0.76, 7.43, 10.34], [2.25, 7.18, 5.38], [9.53, 2.14, 10.35], [8.82, 9.22, 2.32], [5.81, 9.63, 8.66], [4.68, 1.21, 8.35], [7.05, 4.42, 9.9], [10.29, 7.57, 7.03], [5.95, 6.74, 10.76], [10.08, 6.53, 3.55], [8.86, 2.36, 4.8], [8.55, 4.63, 6.75], [5.87, 9.64, 2.94], [0.99, 4.42, 0.28], [0.4, 4.69, 8.63], [7.03, 6.98, 7.96], [3.03, 9.59, 9.73], [3.43, 6.51, 8.3], [3.36, 8.51, 2.18], [7.57, 7.91, 5.36], [3.7, 4.32, 10.2], [10.46, 3.77, 2.84], [5.02, 4.26, 2.08]], "O": [[3.12, 4.33, 4.64], [3.09, 6.62, 0.4], [10.46, 1.97, 7.58], [3.03, 10.55, 4.32], [11.04, 10.19, 9.4], [2.75, 3.54, 7.27], [1.23, 2.16, 5.24], [5.32, 2.55, 5.42], [8.49, 10.61, 10.76], [1.45, 10.85, 6.89], [9.11, 6.01, 0.6], [5.02, 6.28, 5.17], [0.21, 9.22, 4.7], [7.72, 3.31, 1.28], [1.66, 5.54, 2.63], [7.55, 5.31, 4.28], [4.87, 1.34, 3.07], [3.36, 0.1, 0.81], [5.33, 4.75, 7.3], [6.03, 1.3, 0.08], [0.72, 9.69, 1.26], [7.42, 1.06, 2.64], [3.7, 9.42, 6.65], [8.92, 8.16, 9.32], [5.92, 10.97, 5.73], [7.38, 1.96, 8.23], [2.46, 2.83, 2.36], [10.63, 0.69, 2.97]], "Zr": [[3.41, 5.55, 6.28], [4.06, 10.56, 2.63], [2.2, 8.58, 0.33], [5.21, 7.89, 1.29], [4.05, 8.54, 8.32], [7.52, 2.53, 10.38], [7.13, 5.34, 0.81], [3.17, 4.57, 1.1], [10.82, 5.4, 1.72], [9.32, 4.52, 4.76], [9.19, 2.09, 2.83], [7.28, 10.4, 1.58], [6.49, 0.09, 7.6], [5.23, 5.46, 9.32], [0.2, 3.13, 9.99], [1.9, 5.79, 9.71], [4.77, 10.95, 10.26], [8.23, 7.53, 3.44], [1.32, 3.72, 3.88], [6.87, 5.83, 6.31], [8.45, 8.47, 7.16], [9.49, 0.3, 9.17], [0.16, 7.05, 5.31], [0.74, 3.48, 6.96]]}}, "density": {"method": "The volume that VASP's r²SCAN+rVV10 gave after the learned potential's quench.", "known_error": "It was 4% from the measured density (root mean square) in 45 oxide glasses and dense films.", "g_per_cm3": 5.09}, "thermal_conductivity": {"method": "Calculated by the harmonic theory of Allen and Feldman, in r²SCAN+rVV10 without spin, by our plane-wave PAW DFT code. That relaxed the cell's atoms again at its volume, to 0.003 eV/Å, and found its force constants by perturbation theory, at 500 eV and Γ. They were interpolated to 4×4×4 wavevectors, with the long-ranged forces of the Born charges. A mode's diffusivity sums its couplings to the others by the heat flux, and we gave that sum's delta function a Gaussian's standard deviation of 1.1 meV, which is four spacings of the lower half of the modes. The modes have Bose–Einstein statistics, and the structure is frozen at every temperature. Anharmonicity, the long free paths of sound waves, any electrons' heat and a film's interfaces are left out.", "known_error": "It usually reads low, and it failed its check on films. For about 55 bulk oxide glasses at room temperature, it gave a median 0.8 of the measured value, and 0.65 to 1.1 for eight in ten. About a quarter of those were measured as diffusivities, which we multiplied by our own heat capacities. For 19 oxide and nitride films the median was 0.8 too, but that range was 0.5 to 1.6, and it predicted the changes between one laboratory's films no better than assuming none. In–Zn and In–Ga–Zn oxides read 0.45 to 0.75, and no oxide of Hf or Zr could be checked. Other temperatures are nearly unchecked, and the cold values can be much lower still, as Si₃N₄'s was at 100 K.", "at_300_k_w_per_m_k": 0.923, "along_x_y_and_z_at_300_k_w_per_m_k": [0.928, 0.886, 0.954], "by_temperature_w_per_m_k": {"100 K": 0.456, "150 K": 0.642, "200 K": 0.772, "250 K": 0.861, "300 K": 0.923, "400 K": 0.998, "500 K": 1.04, "600 K": 1.06}}, "dielectric_response": {"method": "Perturbation theory in r²SCAN+rVV10 by our DFT code, on a shifted 2×2×2 mesh, with the ions' part from the harmonic modes at Γ. One soft mode can dominate that part in a cell.", "known_error": "These weren't themselves checked against measurements. In 356 oxide cells both constants were a median 2% above those of a method in VASP, whose static constant erred by about 25% against measured oxides. That one was 1.6 to 1.8 times too high for five of nine films with much La or Zr, and only 0.4 to 0.6 of the four highest measured constants, those of Nb₂O₅, SrTa₂O₆, LaLuO₃ and a bismuth borate.", "electronic_dielectric_constant": 5.67, "static_dielectric_constant": 24.8, "mean_born_charges_e": {"La": 4.27, "Mg": 2.12, "N": -3.21, "O": -2.62, "Zr": 4.59}}, "notes_on_the_results": {"remarks": ["1 of the 6 melts showed Bragg peaks at first, and ended amorphous only when cooled again, faster."]}, "run_times": ["r²SCAN+rVV10 relaxation, perturbation theory with a field and Allen–Feldman sums in our DFT code (99 atoms): 634 s on 16 vCPUs (AMD EPYC)."]}